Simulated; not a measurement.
{"formula": "Cs2W3O9(TeO3)", "space_group": "P6_3", "property": "the electronic and static permittivities, Born charges and optical vibrations at Γ", "method": {"name": "the dielectric response, starting from the crystal as relaxed in PBE+D3", "program": "our DFT code", "run_in": "PBE+D3", "as_run": ["Our DFT code calculated the response to a field and the vibrations at Γ by perturbation theory in PBE+D3, for the relaxed crystal."], "by_quantity": ["birefringence: PBE+D3, of the electrons alone, at long wavelengths; in size", "refractive index: PBE+D3, of the electrons alone, at long wavelengths"], "in_general": "Perturbation theory gives the electronic permittivity and, except in most magnets, the Born charges. Where it can't take the ground state's functional, another stands in. Harmonic vibrations give the ions' part. Against measurements, r²SCAN's electronic permittivity was typically 5% off (HSE06's 2%), at worst 31% high or 66% low, and the top frequency 3%. Across 120 crystals, r²SCAN's static permittivity was typically 4% off below 20, and 21% above. Our DFT code gives the electrons' response and force constants. A repeat uses VASP. Our own scripts take slopes where runs give only forces or Berry phases, impose symmetry and sum rules, find the modes, and apply Gonze and Lee's formulas."}, "notes": ["Our DFT code calculated the response to a field and the vibrations at Γ by perturbation theory in PBE+D3, for the relaxed crystal."], "values": {"electronic_permittivity": 4.42, "static_permittivity": 22.1, "refractive_index": 2.103, "birefringence": 0.167, "lowest_optical_vibration_at_Γ_in_cm⁻¹": 27, "highest_vibration_at_Γ_without_the_longitudinal_shift_in_cm⁻¹": 940, "highest_vibration_at_Γ_with_the_longitudinal_shift_in_cm⁻¹": 940}, "structure": {"cell": {"a": 7.382, "c": 12.507}, "sites": [["Cs", "2b", "1/3", "2/3", 0], ["Cs", "2b", "1/3", "2/3", 0.3616], ["W", "6c", 0.1468, 0.3378, 0.6671], ["Te", "2a", 0, 0, 0.43], ["O", "6c", 0.0899, 0.5482, 0.6315], ["O", "6c", 0.1218, 0.2479, 0.1756], ["O", "6c", 0.1271, 0.8638, 0.5022], ["O", "6c", 0.1929, 0.3837, 0.8052]], "relaxed_in": "PBE+D3", "starting_structure": "a measured one from the Crystallography Open Database"}, "notes_on_the_results": {"notes": ["Electronic permittivity ε∞, with the ions held: 4.66 in the plane of a and b and 3.96 along c, with a mean of 4.42. Well below the gap and above the vibrations, the mean gives a refractive index of 2.103, and the birefringence is 0.167, with the lower index for a field along c.", "Born charges in e, as means over directions, with their range over an element's sites: Cs +1.44 to +1.51, W +7.48, Te +3.71, O −2.97 to −1.86.", "Static permittivity, with the ions free and the cell held: 27.5 in the plane of a and b and 11.2 along c, with a mean of 22.1. Of the 17.6 that the ions add to the mean, 3.78 comes from the vibration at 171 cm⁻¹ (kinetic energy 56% O and 41% W), 2.33 from that at 92 cm⁻¹ (43% W, 35% Te and 17% O) and 2.21 from that at 217 cm⁻¹ (85% O). The lowest vibration that adds 0.1 or more is at 45 cm⁻¹ (86% Cs and 10% W), and adds 0.82. The polar vibrations' mean frequency, weighted by what each adds and taken over inverse squares, is 109 cm⁻¹.", "Optical vibrations at Γ, without the longitudinal shift, run from 27 to 940 cm⁻¹, and number 105. The lowest one's kinetic energy is 43% Cs, 37% W and 13% O, and the highest one's 99% O. With the field that a long polar wave brings, the highest frequency in any direction is 940 cm⁻¹."]}, "run_times": {"this_calculation": ["Our DFT code, PBE+D3 DFPT Γ-point phonons, permittivity and Born charges with their ground state (36 atoms, 48 k-points, 4×4×4 k-mesh for the field's response in a reduced basis): 21 min on 16 vCPUs (AMD EPYC)."]}}